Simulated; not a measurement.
{"material": "amorphous Ti₅₇Ge₃₅Ta₈ oxide", "family": "optical oxide films and glasses", "design": {"base": "Ti", "second": "Ta", "second_percent": 8, "third": "Ge", "third_percent": 35, "fourth": null, "fourth_percent": 0}, "nominal_atomic_percent": {"Ge": 11.51, "O": 67.11, "Ta": 2.63, "Ti": 18.75}, "method": "One cell of this glass, which learned potentials quenched from the melt and DFT then relaxed. One cell's values scatter about the glass's. Springs kept the hot anions from pairing. So fast a quench leaves more disorder than a real glass has, and the composition may really crystallise or unmix. VASP then calculated the cells in r²SCAN+rVV10 at one k-point, without spin. A cell counts as relaxed if no force is over 0.15 eV/Å. A learned potential proposes how the ions follow a strain or a field, and directions in which it slides are pinned. That can leave one cell's modulus a fifth too high. The moduli are Voigt's averages, an upper bound. Neighbours are counted within 1.32 times the cation's usual distance to its three nearest anions, and their means are over the cations. The mean bond length averages each kind of bond's median. The formation energy is from the elements' crystals and molecules, whose runs had their own cutoff and k-meshes, with no correction. The electrons' responses are plain r²SCAN's. The spectrum is of independent electrons on a finer mesh, with the empty bands raised by HSE06's shift. Tauc's line is fitted where α is 30,000 to 200,000 per cm, and no gap is given where it ends well below the cells' lowest transitions. The index is at 633 nm, from ε∞ in a finite field, with that spectrum's dispersion.", "check_against_measurements": {"summary": "Against measurements on dense films and bulk glasses of oxides and oxynitrides, this method's mean error, and its root-mean-square error in a change, were: density 1% low and 5% (45 cases); Young's modulus 18% low and 21% (29 cases); index 1% high and 3% (34 cases); dielectric constant κ 3% low and 37% (76 cases); Tauc gap 13% low and 23% (31 cases, and 1 with no value). Over amorphous materials of all sorts, they were 1% high and 2% for 50 bond lengths, and 1% high and 13% for 53 coordination numbers. No formation energy or thermal conductivity was compared.", "properties": {"density": {"bar": "met", "least_change_taken_as_resolved": "12%"}, "Young's modulus": {"bar": "missed, with an error in a change of 21% (23% among films), against a bar of 11% and 64% for predicting no change", "least_change_taken_as_resolved": "26%"}, "refractive index": {"bar": "missed, with an error in a change of 4.1% among films, against a bar of 3.5% and 19% for predicting no change", "least_change_taken_as_resolved": "7%"}, "dielectric constant κ": {"bar": "missed, with an error in a change of 37% (45% among films), against a bar of 15% and 90% for predicting no change", "least_change_taken_as_resolved": "57%"}, "Tauc gap": {"bar": "missed, with an error in a change of 23%, against a bar of 9% and 39% for predicting no change", "least_change_taken_as_resolved": "26%"}, "mean bond length": {"bar": "missed, with an error in a change of 2.7% among films, against a bar of 2% and 22% for predicting no change", "least_change_taken_as_resolved": "4%"}, "mean coordination number": {"bar": "missed, with an error in a change of 13% (15% among films), against a bar of 10% and 69% for predicting no change", "least_change_taken_as_resolved": "17%"}}}, "atoms_in_the_cell": {"Ge": 12, "O": 67, "Ta": 2, "Ti": 19}, "density_g_per_cm3": 4.023, "youngs_modulus_gpa": 78.015, "mean_coordination": 4.909, "mean_bond_length_angstrom": 1.864, "formation_energy_ev_per_atom": -2.672, "static_dielectric_constant": 14.603, "refractive_index": 2.036, "tauc_gap_ev": 4.309, "bulk_modulus_gpa": 62.968, "shear_modulus_gpa": 30.156, "electronic_dielectric_constant": 3.959, "hse06_gap_between_levels_at_gamma_ev": 4.407, "failures": [], "structure_from_the_learned_potential": {"cubic_cell_side_angstrom": 10.97, "positions_angstrom": {"Ge": [[6.027, 5.216, 0.735], [5.195, 9.177, 9.516], [10.332, 6.732, 10.366], [10.373, 6.782, 6.468], [4.819, 5.997, 8.841], [1.02, 10.966, 2.669], [7.111, 1.185, 4.266], [8.108, 7.737, 0.986], [9.073, 10.926, 6.184], [6.603, 0.642, 8.315], [1.216, 2.765, 6.643], [0.417, 10.286, 10.475]], "O": [[10.757, 10.856, 5.814], [0.76, 8.253, 2.589], [10.644, 4.721, 2.481], [8.474, 0.538, 7.755], [3.711, 6.153, 6.08], [6.474, 7.487, 6.029], [7.793, 9.453, 1.209], [0.04, 6.393, 8.831], [2.369, 10.078, 7.011], [10.487, 2.381, 6.789], [3.498, 4.744, 4.046], [6.167, 5.328, 4.839], [1.409, 3.762, 8.037], [5.089, 4.93, 2.196], [6.092, 5.341, 7.817], [8.81, 6.493, 7.115], [3.134, 6.35, 8.567], [9.136, 7.16, 2.231], [9.782, 5.019, 10.825], [6.613, 2.203, 7.452], [8.295, 9.488, 5.654], [4.884, 3.177, 5.692], [9.819, 10.775, 10.943], [2.837, 1.731, 9.817], [10.738, 2.801, 0.405], [8.873, 3.017, 9.039], [1.403, 1.665, 2.841], [4.771, 5.302, 10.477], [2.32, 4.101, 1.766], [7.554, 0.073, 2.985], [0.538, 8.518, 10.417], [6.442, 8.745, 3.49], [6.596, 1.17, 9.997], [4.724, 2.9, 0.381], [0.478, 6.499, 0.79], [3.044, 7.099, 1.133], [1.643, 6.041, 3.382], [8.862, 7.638, 10.38], [8.193, 4.079, 6.336], [6.633, 6.83, 0.974], [4.517, 8.85, 5.307], [10.879, 8.4, 6.903], [1.501, 10.277, 1.046], [10.241, 6.664, 4.704], [2.643, 1.741, 6.964], [6.446, 9.867, 8.466], [4.079, 9.775, 2.627], [5.542, 7.556, 9.088], [4.156, 3.715, 8.563], [5.644, 0.776, 1.611], [7.19, 3.948, 0.392], [6.063, 0.129, 5.202], [0.918, 5.827, 6.603], [1.028, 0.044, 9.074], [4.051, 7.182, 3.484], [10.252, 10.912, 2.692], [8.518, 1.433, 5.311], [6.704, 2.716, 3.575], [1.807, 10.203, 4.083], [5.436, 9.294, 0.287], [1.964, 7.889, 5.143], [4.706, 0.767, 7.993], [1.848, 4.619, 10.339], [3.998, 2.387, 3.381], [3.579, 9.827, 9.403], [1.586, 3.632, 5.136], [8.304, 1.806, 0.979]], "Ta": [[1.108, 9.466, 5.911], [5.864, 9.944, 1.982]], "Ti": [[5.028, 6.777, 5.057], [5.224, 3.728, 4.017], [0.505, 4.359, 0.905], [3.284, 5.728, 2.333], [2.149, 5.808, 5.158], [9.054, 3.296, 10.773], [10.689, 6.527, 2.965], [4.59, 2.495, 7.291], [3.367, 3.343, 10.228], [8.694, 2.629, 7.221], [7.279, 5.679, 6.508], [2.408, 3.068, 3.405], [1.59, 5.413, 8.622], [8.889, 0.126, 1.523], [2.829, 0.292, 8.538], [1.553, 8.129, 1.046], [6.526, 9.247, 5.197], [6.316, 2.061, 0.516], [3.332, 8.832, 4.004]]}}, "structure_relaxed_by_dft": {"cubic_cell_side_angstrom": 10.989, "positions_angstrom": {"Ge": [[6.032, 5.23, 0.739], [5.217, 9.182, 9.531], [10.349, 6.758, 10.392], [10.404, 6.797, 6.498], [4.825, 5.997, 8.838], [1.014, 10.985, 2.676], [7.123, 1.189, 4.273], [8.121, 7.759, 0.994], [9.1, 10.959, 6.188], [6.613, 0.643, 8.32], [1.215, 2.75, 6.664], [0.405, 10.307, 10.495]], "O": [[10.791, 10.886, 5.827], [0.787, 8.257, 2.61], [10.654, 4.742, 2.481], [8.485, 0.55, 7.758], [3.747, 6.156, 6.101], [6.514, 7.501, 6.021], [7.805, 9.481, 1.206], [0.035, 6.4, 8.849], [2.397, 10.09, 7.02], [10.498, 2.387, 6.819], [3.502, 4.753, 4.055], [6.185, 5.339, 4.84], [1.442, 3.76, 8.047], [5.087, 4.941, 2.204], [6.104, 5.344, 7.807], [8.831, 6.503, 7.133], [3.129, 6.334, 8.578], [9.181, 7.203, 2.225], [9.797, 5.028, 10.84], [6.623, 2.208, 7.446], [8.325, 9.52, 5.639], [4.886, 3.201, 5.706], [9.825, 10.814, 10.957], [2.86, 1.729, 9.812], [10.734, 2.808, 0.42], [8.865, 3.041, 9.055], [1.408, 1.667, 2.847], [4.788, 5.322, 10.487], [2.304, 4.127, 1.8], [7.548, 0.077, 2.974], [0.507, 8.532, 10.45], [6.464, 8.756, 3.484], [6.598, 1.211, 9.998], [4.724, 2.933, 0.38], [0.491, 6.506, 0.79], [3.037, 7.102, 1.161], [1.636, 6.035, 3.424], [8.856, 7.639, 10.393], [8.201, 4.089, 6.339], [6.649, 6.838, 1.014], [4.542, 8.865, 5.315], [10.906, 8.424, 6.919], [1.49, 10.288, 1.051], [10.269, 6.678, 4.726], [2.653, 1.728, 6.982], [6.481, 9.883, 8.507], [4.084, 9.78, 2.628], [5.546, 7.562, 9.071], [4.177, 3.729, 8.565], [5.628, 0.774, 1.585], [7.197, 3.957, 0.411], [6.075, 0.123, 5.21], [0.93, 5.838, 6.625], [1.045, 0.032, 9.094], [4.04, 7.182, 3.511], [10.259, 10.926, 2.696], [8.543, 1.443, 5.305], [6.703, 2.723, 3.583], [1.805, 10.21, 4.084], [5.448, 9.28, 0.29], [1.972, 7.907, 5.16], [4.724, 0.755, 7.988], [1.848, 4.606, 10.367], [4.005, 2.402, 3.386], [3.601, 9.844, 9.423], [1.608, 3.62, 5.16], [8.295, 1.817, 0.985]], "Ta": [[1.117, 9.489, 5.925], [5.875, 9.964, 1.977]], "Ti": [[5.05, 6.791, 5.069], [5.229, 3.739, 4.026], [0.496, 4.366, 0.909], [3.288, 5.72, 2.343], [2.161, 5.848, 5.183], [9.053, 3.31, 10.794], [10.717, 6.54, 2.984], [4.598, 2.494, 7.295], [3.378, 3.342, 10.222], [8.696, 2.645, 7.238], [7.299, 5.691, 6.511], [2.403, 3.077, 3.43], [1.582, 5.41, 8.657], [8.894, 0.137, 1.523], [2.847, 0.276, 8.533], [1.554, 8.14, 1.054], [6.553, 9.261, 5.193], [6.314, 2.07, 0.514], [3.351, 8.845, 4.011]]}}, "run_times": ["melt and quench on the learned potential PET-MAD-S 1.6 (with VASP's single points, to correct its pressure), 6 runs (97 to 101 atoms): 8,586 to 9,572 s each on 4 vCPUs (AMD EPYC).", "r²SCAN+rVV10 relaxation in VASP, 6 runs (97 to 101 atoms): 495 to 3,580 s each on 16 vCPUs (AMD EPYC, Intel Xeon).", "r²SCAN response to a field in VASP, 4 runs (97 to 101 atoms): 1,398 to 2,852 s each on 16 vCPUs (AMD EPYC, Intel Xeon).", "r²SCAN+rVV10 force constants in VASP, 4 runs (97 to 101 atoms): 1,308 to 1,628 s each on 16 vCPUs (AMD EPYC, Intel Xeon).", "r²SCAN+rVV10 elastic constants in VASP, 6 runs (97 to 101 atoms): 1,639 to 2,478 s each on 16 vCPUs (AMD EPYC, Intel Xeon).", "HSE06 levels in VASP, 4 runs (97 to 101 atoms): 289 to 363 s each on 16 vCPUs (AMD EPYC, Intel Xeon).", "r²SCAN optical spectrum in VASP, 4 runs (97 to 101 atoms): 628 to 1,147 s each on 16 vCPUs (AMD EPYC, Intel Xeon)."]}